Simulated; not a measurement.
{"conductor": "Re (hcp)", "boundary": "(31-44) twin boundary", "disorientation_deg": 67, "series": ["The resistance of grain boundaries in Re (hcp): twins by 180° about the boundary's normal", "The resistance of the (31-44) twin boundary in hcp conductors"], "method": "Landauer transmission at zero bias between two semi-infinite perfect crystals, from plane-wave PAW DFT in our DFT code, in r²SCAN, PBEsol, LAK (the meta-GGA of Lebeda, Aschebrock and Kümmel) and PBEsol+SOC (with spin–orbit coupling), all on one structure. The junction's potential comes from a slab of 168 atoms, with about 15 Å or more of each crystal, k-points that span 38 Å or more, a Gaussian smearing of 0.1 eV and no search for lower electronic states. Each crystal's potential comes from a bulk run of its own. The plane waves fade out smoothly around 420 eV in r²SCAN, 330 eV in PBEsol, 570 eV in LAK and 330 eV in PBEsol+SOC. The conductance per area, G, is averaged over the electrons' energies at 300 K, with the atoms at rest, and is summed over 511 inequivalent k-points in r²SCAN, which the program refined. With G₁ and G₂ the perfect crystals' ballistic conductances, the specific resistance is 1/G − (1/G₁ + 1/G₂)/2, a formula that takes the arriving electrons' directions to be randomised. 1 fΩ m² is 10⁻¹⁵ Ω m². In r²SCAN, PBEsol, LAK and PBEsol+SOC we left out the program's second self-consistent run, at 300 K and on refined k-points.", "structure_found_by": "The clean boundary is flat, ordered and at 0 K. 526 trials on interatomic potentials, ranked by the learned potential PET-MAD, proposed its forms. r²SCAN relaxed the best in a periodic bicrystal, whose boundaries are about 12 Å apart, and this is the lowest that ended soundly, or the simplest that ties with it. It was then set between two perfect crystals at r²SCAN's lattice, which were held at the offset of that bicrystal's grains, and r²SCAN relaxed the 18 Å between them again, in a slab with about 7 Å or more of each.", "tests": "On 15 ordered grain boundaries in 11 conductors, 25 Å of each crystal in the slab changed the resistance by at most 0.5%. Relaxing a region about 10 Å thicker around each of those boundaries changed its resistance by at most 2%. As a second code, SIESTA with TBtrans repeated 200 of our smaller ordered boundaries in PBEsol, on the same structures and by the same formula. Of those, 95 had a guest, and 183 were drawn at random. It gave no result on 2 more. Our DFT code's whole resistance differed from SIESTA's by a median 1.3%, and by at most 20%.", "lab_check": "This method missed its lab check. As a share of what measured polycrystals show for each boundary crossed, which is itself uncertain by up to twofold, the median resistance of clean coincidence boundaries was about 90% in Al, 20% in Cu and 20% in Ni. Against less certain measurements it was about 50% in Au and 80% in Mo. Aluminium's coherent twin resisted 9 times as much as in its one measurement, in each of two programs. Earlier studies by this method missed too, as real boundaries in bulk metals resisted more than the calculated ones.", "results": {"r²SCAN": {"specific_resistance_fOhm_m2": 1.3, "conductance_per_fOhm_m2": 0.4727, "perfect_crystal's_ballistic_conductance_per_fOhm_m2": 1.22, "percent_of_channels_reflected": 61.3, "program's_estimate_of_the_k_sum's_error_in_the_conductance_percent": 0.8}, "PBEsol": {"specific_resistance_fOhm_m2": 1.22, "conductance_per_fOhm_m2": 0.4958, "perfect_crystal's_ballistic_conductance_per_fOhm_m2": 1.26, "percent_of_channels_reflected": 60.6, "program's_estimate_of_the_k_sum's_error_in_the_conductance_percent": 0.8}, "LAK": {"specific_resistance_fOhm_m2": 1.49, "conductance_per_fOhm_m2": 0.4223, "perfect_crystal's_ballistic_conductance_per_fOhm_m2": 1.14, "percent_of_channels_reflected": 63.1, "program's_estimate_of_the_k_sum's_error_in_the_conductance_percent": 0.8}, "PBEsol+SOC": {"specific_resistance_fOhm_m2": 1.54, "conductance_per_fOhm_m2": 0.3898, "perfect_crystal's_ballistic_conductance_per_fOhm_m2": 0.975, "percent_of_channels_reflected": 60.0, "program's_estimate_of_the_k_sum's_error_in_the_conductance_percent": 0.7}}, "range_across_methods_as_percent_of_their_mean": 22.9, "resistivity_that_one_such_boundary_across_a_line_every_10_nm_would_add_uOhm_cm": {"r²SCAN": 13.0, "PBEsol": 12.2, "LAK": 14.9, "PBEsol+SOC": 15.4}, "copper_calculated_likewise": {"boundary": "Σ5 (210)[001] symmetric tilt boundary", "specific_resistance_fOhm_m2": {"r²SCAN": 0.142, "PBEsol": 0.14, "LAK": 0.146}, "this_boundary's_over_that": {"r²SCAN": 9.2, "PBEsol": 8.7, "LAK": 10}}, "the_boundary": {"about": "In r²SCAN, for the clean boundary in the periodic bicrystal. A bond joins atoms within 3.32 Å. An atom is disturbed if its neighbours lie, as a root mean square, over a tenth of the shortest bond from their places in either grain. The grains are distorted even in their middles, so the bicrystal's two boundaries interact. ", "lattice_constants_A": [2.758, 2.758, 4.462], "energy_J_m2": 1.66, "excess_volume_A3_per_A2": 0.25, "repeat's_area_A2": 51.6, "the_boundary's_plane_is": "no mirror or glide plane", "disturbed_atoms_per_nm2": 34.9, "net_bonds_missing_per_nm2": 7.8, "shortest_distances_A": {"bicrystal": {"Re–Re": 2.53}, "bulk": {"Re–Re": 2.74}}}, "its_electrons": {"method": "r²SCAN", "percent_reflected_at_0.15_eV_below_the_Fermi_level_at_it_and_0.15_eV_above": [62, 61, 61], "least_and_most_Bader_charge_e": {"between_the_crystals": {"Re": [-0.1, 0.05]}, "in_the_lower_crystal": {"Re": 0.0}}}, "structure": {"repeat_in_the_plane_A": [[5.2457, 0.0, 0.0], [1.4503, 9.8387, 0.0]], "lower_crystal": {"fills_the_heights_below_A": 2.775, "vectors_A": [[-5.2457, 0.0, 0.0], [-1.4503, -9.8387, 0.0], [0.7252, 2.5996, 0.5696]], "atoms_A": [["Re", 0.861, 10.954, 6.572], ["Re", 2.759, 9.128, 5.813]]}, "atoms_between_A": [["Re", 5.84, 5.962, 2.963], ["Re", 3.198, 5.195, 3.155], ["Re", 1.299, 8.563, 3.553], ["Re", 3.941, 7.804, 3.708], ["Re", 0.601, 1.322, 4.091], ["Re", 3.209, 0.561, 4.293], ["Re", 1.301, 3.916, 4.686], ["Re", 3.947, 3.151, 4.861], ["Re", 2.031, 6.529, 5.242], ["Re", 4.669, 5.763, 5.393], ["Re", 2.768, 9.122, 5.817], ["Re", 5.352, 8.373, 6.03], ["Re", 2.046, 1.893, 6.385], ["Re", 4.703, 1.095, 6.571], ["Re", 2.83, 4.482, 6.942], ["Re", 5.383, 3.726, 7.173], ["Re", 3.421, 7.069, 7.541], ["Re", 6.038, 6.284, 7.632], ["Re", 4.221, 9.721, 8.142], ["Re", 1.663, 8.925, 8.281], ["Re", 3.6, 2.437, 8.618], ["Re", 0.911, 1.63, 8.865], ["Re", 1.734, 4.266, 9.293], ["Re", 4.229, 5.08, 9.55], ["Re", 4.786, 7.711, 9.664], ["Re", 1.961, 6.765, 9.91], ["Re", 4.393, 0.298, 10.487], ["Re", 5.194, 3.084, 10.833], ["Re", 3.019, 9.523, 10.853], ["Re", 2.623, 2.15, 10.961], ["Re", 3.52, 7.053, 11.912], ["Re", 2.337, 4.671, 11.933], ["Re", 6.076, 7.824, 12.05], ["Re", 5.129, 5.104, 12.54], ["Re", 1.041, 1.711, 12.887], ["Re", 3.902, 2.685, 13.19], ["Re", 3.528, 0.043, 13.166], ["Re", 2.496, 9.103, 13.582], ["Re", 1.713, 6.45, 14.057], ["Re", 4.367, 7.262, 14.297], ["Re", 0.958, 3.895, 14.606], ["Re", 3.507, 4.693, 14.769], ["Re", 5.321, 1.249, 15.251], ["Re", 2.716, 2.005, 15.335], ["Re", 6.154, 8.541, 15.706], ["Re", 3.575, 9.263, 15.956], ["Re", 5.446, 5.892, 16.32], ["Re", 2.793, 6.696, 16.525], ["Re", 4.638, 3.325, 16.86], ["Re", 2.05, 4.074, 17.063], ["Re", 3.946, 0.712, 17.492], ["Re", 1.298, 1.486, 17.634], ["Re", 4.686, 7.947, 18.031], ["Re", 2.032, 8.722, 18.205], ["Re", 3.946, 5.349, 18.595], ["Re", 1.334, 6.115, 18.797], ["Re", 3.229, 2.752, 19.186], ["Re", 0.586, 3.519, 19.334], ["Re", 2.49, 0.15, 19.738], ["Re", 5.125, 0.917, 19.928], ["Re", 3.21, 7.396, 20.3], ["Re", 5.847, 8.159, 20.5]], "upper_crystal": {"fills_the_heights_above_A": 20.684, "vectors_A": [[5.2457, 0.0, 0.0], [1.4503, 9.8387, 0.0], [-0.7252, -2.5996, 0.5696]], "atoms_A": [["Re", 5.835, -1.115, 18.216], ["Re", 3.937, 0.711, 17.456]]}}, "run_times": ["r²SCAN relaxation between two leads, in our DFT code (112 atoms): 478 s on 32 vCPUs (AMD EPYC 9755).", "r²SCAN transmission in our DFT code (168 atoms): 269 s on one H100.", "PBEsol transmission in our DFT code (168 atoms): 268 s on one H100.", "LAK transmission in our DFT code (168 atoms): 327 s on one H100.", "PBEsol+SOC transmission in our DFT code (168 atoms): 1,615 s on one H100."]}